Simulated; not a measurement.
{"title": "On amorphous SiO₂ with 1.4 free OH per nm², PF₅ hands one F to one Si atom, while the rest of it bonds to an O atom", "sort": "barrier of a ligand's transfer to an oxide", "process": "A model of a step in thermal atomic layer etching. Materials and reagents are varied systematically, so this pair needn't be a known or workable etch.", "equation": "O* + PF₅ → O–PF₄* + F*", "notation": "A star marks what is bound to the surface. Each gas is the one written molecule, though some would condense or form dimers, as those of Al and Ga do strongly.", "surface": "amorphous SiO₂ with 1.4 free OH per nm². The reacting atom is one of the top Si atoms, chosen for its low coordination. It starts with 4 O as neighbours. Only paths that hand the ligand to that atom were searched.", "series": [{"series": "On oxides, PF₅ hands one F to a metal atom, while the rest of it bonds to an O atom", "what_changes": "the surface", "here": "amorphous SiO₂ with 1.4 free OH per nm²"}, {"series": "On amorphous SiO₂ with 1.4 free OH per nm², a reagent hands one F to one Si atom, while the rest of it bonds to an O atom", "what_changes": "the reagent", "here": "PF₅"}, {"series": "On amorphous SiO₂ with 1.4 free OH per nm², MF₅ hands one F to one Si atom, while the rest of it bonds to an O atom", "what_changes": "the central atom M", "here": "P"}], "method": {"slab": "The slab was cut from a glass that the learned potential PET-MAD-S 1.6 quenched from the melt, and that r²SCAN+rVV10 relaxed to zero stress. Its lower part is held, and the cut bonds there are capped with H or OH. That potential chose which silanols to condense, and annealed the top, and r²SCAN+rVV10 then chose among several forms. For this record DFT relaxed all but the 34 held atoms of the slab's 95 (Si₂₉H₈O₅₈), in a periodic cell of 12.05 by 12.04 Å at 91° (1.45 nm²) that is 25 Å high.", "dft": "Plane-wave PAW DFT, with a cutoff of 570 eV (around which the plane waves fade out), the Γ point alone, Gaussian smearing of 0.02 eV and a dipole correction. Each gas is one molecule in a box, at the same cutoff. Structures were converged on r²SCAN+rVV10's own forces, to 0.03 eV/Å unless a doubt says otherwise, by our optimiser, in which a learned potential only chooses the next point. Each energy is then a single point with a search for lower electronic states, magnetic ones included. The values in HSE06-D3(BJ), rev-vdW-DF2, RPBE and ωB97M-V are such single points on r²SCAN+rVV10's structures, and not those methods' own minima or saddles. RPBE has no dispersion term, so can put a state that dispersion binds, as it does a large adsorbed molecule, far too high.", "search": "Paths were searched with the potential PET-MAD (PET-MAD-S 1.6, learned from r²SCAN without spin), with D3(BJ) added. From 20 choices of reacting atoms it relaxed 224 poses with the bonds half made, tried to climb from 32 of them to saddles, and drove the bonds from 20 other starts, and found 21 paths, repeats included. The choices were of these sorts: P goes to a terminal O of the same Si atom; P goes to a bridging O of the same Si atom. 3 of the lowest paths were then tried in DFT. The record gives one that runs downhill from the gas if there is one, and otherwise the lowest, preferring those without side reactions. Each saddle has a negative curvature in DFT, and was followed down on both sides. A lower path, or another reaction altogether, may exist. The chosen path began with the reagent's centre already on the anion, so DFT also sought the way there, by drawing that bond apart.", "zero_point_terms": "They are harmonic, from the vibrations of 13 atoms at and around the reacting bonds, with all the others held.", "warnings": "The optimiser's points go through the program's interface for dynamics, which can warn of a trajectory's energy whenever the search jumps to an unrelated structure. A real change of electronic state at a given structure shows against its single point, and is then listed as a doubt."}, "known_errors": ["This sort of step hasn't been checked against measurements on surfaces.", "A search with twice the effort and another seed led DFT to a highest saddle or a product over 0.1 eV lower in 8 of 28 repeated cases (by up to 1.19 eV), and to another sort of outcome in 3. On bare oxides alone, it found a lower one in 4 of 7. A finer k-mesh changed 14 cases' energies by 0.003 eV on average (0.4% of their mean size), and by at most 0.01.", "Molecules and crystals passed our check of the changes between like cases, against measured or tabulated enthalpies, which include the vibrations that these energies lack. r²SCAN+rVV10's mean errors, with their shares of the enthalpies' mean size, were 0.17 eV (5%) for 19 sublimations of halides, 0.10 eV (9%) for 13 gaseous dimers and adducts, 0.31 eV (33%) for 9 gas reactions that each exchange two to four F for Cl (half of it from InF₃ alone) and 0.33 eV (35%) for 4 reactions that form gaseous acetylacetonates. In the first two groups its values mostly lie above the enthalpies. On r²SCAN+rVV10's structures the four shares were 4, 8, 50 and 52% in HSE06-D3(BJ); 11, 10, 39 and 46% in rev-vdW-DF2; 43, 42, 41 and 53% in RPBE; 4, 5, 35 and 24% in ωB97M-V.", "Energies are electronic ones, extrapolated to no smearing, with no zero-point, thermal or entropy terms and no spin–orbit coupling. They hold for this slab and coverage, and the slab's size wasn't varied for this case.", "Products in which the halogen has also taken the site of one of the surface's O weren't sought, so the series leave out the few that turned up. "], "doubts": ["This is one patch of 1.5 nm² of one glass, whose sites differ from each other and from other patches'. It has strained small rings, and hollows about 5 Å deep. Its two silanols are a vicinal pair, with no hydrogen bond. One top Si is strongly flattened, and may be unusually reactive.", "The reacting Si is in a strained three-membered ring, so it's probably more reactive than most of a silica surface.", "Some of these results are doubtful; see the notes after them."], "reacting_bonds": {"site_and_mechanism": "P goes to a bridging O of the same Si atom", "bonds_to_form": ["F101–Si79", "P96–O80"], "bonds_to_break": ["P96–F101"], "bonds_free_to_break_or_stay": ["O80–Si79"]}, "outcome": "One saddle was found on the path.", "values": [{"quantity": "barrier", "definition": "The energy of the saddle less that of the adsorbed complex. The path itself starts 0.09 eV above the latter, and no barrier between those two was calculated.", "eV": {"r²SCAN+rVV10": 0.39, "HSE06-D3(BJ)": 0.43, "rev-vdW-DF2": 0.43, "RPBE": 0.56, "ωB97M-V": 0.41}, "agreement": "The slab's 4 methods with dispersion span 0.04 eV, or 10% of r²SCAN+rVV10's value.", "zero_point_term_to_add_eV": {"r²SCAN+rVV10": 0.0}}, {"quantity": "saddle's energy from the gas", "definition": "The energy of the saddle less that of the reactants apart. It's negative where the saddle lies below the gas's level.", "eV": {"r²SCAN+rVV10": -0.23, "HSE06-D3(BJ)": -0.1, "rev-vdW-DF2": -0.01, "RPBE": 0.87, "ωB97M-V": -0.17}, "agreement": "The slab's 4 methods with dispersion agree on the sign, and span 0.22 eV, or 96% of r²SCAN+rVV10's value. RPBE, without dispersion, has the opposite sign to r²SCAN+rVV10.", "zero_point_term_to_add_eV": {"r²SCAN+rVV10": 0.03}}, {"quantity": "reverse barrier", "definition": "The energy of the saddle less that of the path's end.", "eV": {"r²SCAN+rVV10": 1.95, "HSE06-D3(BJ)": 2.03, "rev-vdW-DF2": 1.84, "RPBE": 1.78, "ωB97M-V": 1.93}, "agreement": "The slab's 4 methods with dispersion span 0.19 eV, or 10% of r²SCAN+rVV10's value.", "zero_point_term_to_add_eV": {"r²SCAN+rVV10": -0.03}}, {"quantity": "largest rise", "definition": "Each method's own largest rise from one state to a later one, between the reactants and the products, among the states that it calculated. In r²SCAN+rVV10 it's from the adsorbed complex to the saddle.", "eV": {"r²SCAN+rVV10": 0.39, "HSE06-D3(BJ)": 0.43, "rev-vdW-DF2": 0.43, "RPBE": 0.87, "ωB97M-V": 0.41}, "agreement": "The slab's 4 methods with dispersion span 0.04 eV, or 10% of r²SCAN+rVV10's value.", "zero_point_term_to_add_eV": {"r²SCAN+rVV10": 0.0}}, {"quantity": "adsorption energy", "definition": "The energy of the adsorbed complex less that of the reactants apart. It's negative where the gas binds. That state is a chemically bound adduct, with P96–O91 formed. Only places near the reacting sites were searched.", "eV": {"r²SCAN+rVV10": -0.62, "HSE06-D3(BJ)": -0.53, "rev-vdW-DF2": -0.44, "RPBE": 0.31, "ωB97M-V": -0.58}, "agreement": "The slab's 4 methods with dispersion agree on the sign, and span 0.18 eV, or 29% of r²SCAN+rVV10's value. RPBE, without dispersion, has the opposite sign to r²SCAN+rVV10.", "zero_point_term_to_add_eV": {"r²SCAN+rVV10": 0.03}}, {"quantity": "reaction energy", "definition": "The energy of the path's end less that of the reactants apart. It's negative where the step releases energy. The product is the minimum in which this path ends, and may not be the lowest.", "eV": {"r²SCAN+rVV10": -2.18, "HSE06-D3(BJ)": -2.13, "rev-vdW-DF2": -1.84, "RPBE": -0.91, "ωB97M-V": -2.11}, "agreement": "The slab's 4 methods with dispersion agree on the sign, and span 0.34 eV, or 16% of r²SCAN+rVV10's value. RPBE, without dispersion, has the same sign as r²SCAN+rVV10.", "zero_point_term_to_add_eV": {"r²SCAN+rVV10": 0.06}}], "rate_constants": {"about": "log₁₀ of rates in s⁻¹ over one saddle at one site, by harmonic transition-state theory. Each takes its method's energies, and r²SCAN+rVV10's quantum vibrations of the atoms that the zero-point terms cover, with those under 50 cm⁻¹ raised to that. The spread is that of the methods with dispersion. It isn't the whole error, since tunnelling, other paths, anharmonic motion and the other atoms' entropy are left out. None is given where a barrier is too low for the theory, or from a molecule that the method binds by under 3kT. They haven't been checked against measurements, and aren't rates of growth or etching.", "tables": [{"of": "From the gas over the saddle. It's for a free site and an ideal gas at 1 Torr, and holds while adsorbed molecules mostly desorb again. None is given where they would mostly fill the site.", "rates": [{"celsius": 150, "log10_per_second": {"r²SCAN+rVV10": 2.1, "HSE06-D3(BJ)": 0.5, "rev-vdW-DF2": -0.6, "RPBE": -11.0, "ωB97M-V": 1.4}, "spread_in_decades": 2.7}, {"celsius": 250, "log10_per_second": {"r²SCAN+rVV10": 1.7, "HSE06-D3(BJ)": 0.4, "rev-vdW-DF2": -0.4, "RPBE": -8.9, "ωB97M-V": 1.2}, "spread_in_decades": 2.1}, {"celsius": 350, "log10_per_second": {"r²SCAN+rVV10": 1.5, "HSE06-D3(BJ)": 0.4, "rev-vdW-DF2": -0.3, "RPBE": -7.4, "ωB97M-V": 1.1}, "spread_in_decades": 1.8}]}, {"of": "From the adsorbed complex over the saddle. The molecule can desorb instead, so this doesn't rank gases by how readily they react.", "rates": [{"celsius": 150, "log10_per_second": {"r²SCAN+rVV10": 7.4, "HSE06-D3(BJ)": 7.0, "rev-vdW-DF2": 6.9, "RPBE": null, "ωB97M-V": 7.2}, "spread_in_decades": 0.5}, {"celsius": 250, "log10_per_second": {"r²SCAN+rVV10": 8.3, "HSE06-D3(BJ)": 7.9, "rev-vdW-DF2": 7.9, "RPBE": null, "ωB97M-V": 8.1}, "spread_in_decades": 0.4}, {"celsius": 350, "log10_per_second": {"r²SCAN+rVV10": 8.9, "HSE06-D3(BJ)": 8.6, "rev-vdW-DF2": 8.6, "RPBE": null, "ωB97M-V": 8.7}, "spread_in_decades": 0.3}]}, {"of": "Backwards from the path's end over the saddle.", "rates": [{"celsius": 150, "log10_per_second": {"r²SCAN+rVV10": -11.0, "HSE06-D3(BJ)": -12.0, "rev-vdW-DF2": -9.7, "RPBE": -9.0, "ωB97M-V": -10.8}, "spread_in_decades": 2.3}, {"celsius": 250, "log10_per_second": {"r²SCAN+rVV10": -6.6, "HSE06-D3(BJ)": -7.4, "rev-vdW-DF2": -5.5, "RPBE": -5.0, "ωB97M-V": -6.4}, "spread_in_decades": 1.9}, {"celsius": 350, "log10_per_second": {"r²SCAN+rVV10": -3.6, "HSE06-D3(BJ)": -4.3, "rev-vdW-DF2": -2.7, "RPBE": -2.2, "ωB97M-V": -3.5}, "spread_in_decades": 1.6}]}]}, "notes": ["The bond P96–O80 is already made at the path's start, so the reagent is chemically bound there. A rough scan in DFT found no higher saddle on the way into that adduct."], "states": {"about": "All of these are r²SCAN+rVV10's, unless a key names another method. An atom's number is its place in the cell, and a bonded neighbour is any atom within about 1.3 times the sum of the covalent radii, which at a saddle can be a mere contact. Energies count from the surface before the step, with any arriving gas far away. An imaginary wavenumber is from DFT's curvature along a direction that the optimiser's model gave, so its size is a lower limit. Stiff vibrations are the harmonic ones above 1300 cm⁻¹, of the atoms around the reacting bonds alone. A slab's gap and edges are those of the whole thin slab at its k-points, surface states and underside included, so they aren't the material's own. Where a molecule has no bound empty level, its LUMO is a state of its box. The dipole is the whole cell's, and is positive where its positive end is on top.", "in_order": [{"state": "the surface before the step", "is": "a minimum", "lengths_Å": {"O80–Si79": 1.67}, "stiff_vibrations_per_cm": [3893], "bonded_neighbours_Å": {"Si79": "O94 1.62, O70 1.62, O68 1.65, O80 1.67", "O80": "Si75 1.67, Si79 1.67"}, "bader_charges_e": {"Si79": 3.34, "O80": -1.67}, "gap_eV": {"r²SCAN+rVV10": 5.78, "HSE06-D3(BJ)": 6.88}, "band_edges_from_the_vacuum_eV": {"r²SCAN+rVV10": {"highest_filled": -7.84, "lowest_empty": -2.07}, "HSE06-D3(BJ)": {"highest_filled": -8.77, "lowest_empty": -1.89}}, "dipole_e_Å": -0.31}, {"state": "the arriving gas", "is": "a molecule of PF₅", "lengths_Å": {"P96–F101": 1.58}, "bonded_neighbours_Å": {"P96": "F97 1.54, F98 1.54, F100 1.54, F101 1.58, F99 1.58", "F101": "P96 1.58"}, "bader_charges_e": {"P96": 4.03, "F101": -0.81}, "homo_lumo_gap_eV": {"r²SCAN+rVV10": 9.74, "HSE06-D3(BJ)": 10.92}}, {"state": "the adsorbed complex", "is": "a minimum off the path, the lowest that was found with the gas whole, which may lie at another site", "energy_eV": -0.62, "lengths_Å": {"P96–F101": 1.59, "P96–O91": 2.06, "P96–H92": 2.56}, "stiff_vibrations_per_cm": [3867], "bonded_neighbours_Å": {"O91": "H92 0.96, Si72 1.68, P96 2.06", "H92": "O91 0.96", "P96": "F97 1.56, F99 1.58, F100 1.59, F98 1.59, F101 1.59, O91 2.06", "F101": "P96 1.59"}, "bader_charges_e": {"O91": -1.41, "H92": 0.64, "P96": 3.98, "F101": -0.82, "sum over the atoms from the gas": -0.12}, "gap_eV": {"r²SCAN+rVV10": 5.77, "HSE06-D3(BJ)": 6.89}, "dipole_e_Å": -0.42, "other_bonds_since_the_reactants": "O91–P96 formed"}, {"state": "the path's start", "is": "a minimum", "energy_eV": -0.53, "lengths_Å": {"F101–Si79": 2.67, "P96–O80": 1.9, "P96–F101": 1.61, "O80–Si79": 1.76}}, {"state": "the saddle", "is": "a saddle", "energy_eV": -0.23, "lengths_Å": {"F101–Si79": 1.89, "P96–O80": 1.72, "P96–F101": 1.79, "O80–Si79": 2.07}, "angles_deg": {"P96–F101–Si79": 107, "O80–Si79–F101": 68, "F101–P96–O80": 78, "Si79–O80–P96": 102}, "imaginary_wavenumber_per_cm": 127, "stiff_vibrations_per_cm": [3882], "bonded_neighbours_Å": {"Si79": "O94 1.61, O70 1.61, O68 1.64, O80 2.07, F101 1.89", "O80": "Si75 1.70, Si79 2.07, P96 1.72", "P96": "F97 1.56, F99 1.57, F98 1.58, F100 1.62, F101 1.79, O80 1.72", "F101": "P96 1.79, Si79 1.89"}, "bader_charges_e": {"Si79": 3.33, "O80": -1.62, "P96": 3.99, "F101": -0.84, "sum over the atoms from the gas": -0.13}, "gap_eV": {"r²SCAN+rVV10": 5.86, "HSE06-D3(BJ)": 6.99}, "dipole_e_Å": -0.53}, {"state": "the path's end", "is": "a minimum", "energy_eV": -2.18, "lengths_Å": {"F101–Si79": 1.58, "P96–O80": 1.55, "P96–F101": 3.09, "O80–Si79": 3.99}, "stiff_vibrations_per_cm": [3559], "bonded_neighbours_Å": {"Si79": "F101 1.58, O70 1.59, O94 1.60, O68 1.65", "O80": "P96 1.55, Si75 1.64", "P96": "F97 1.55, F99 1.55, F98 1.58, F100 1.63, O80 1.55", "F101": "Si79 1.58"}, "bader_charges_e": {"Si79": 3.36, "O80": -1.61, "P96": 4.01, "F101": -0.87, "sum over the atoms from the gas": -0.12}, "gap_eV": {"r²SCAN+rVV10": 5.84, "HSE06-D3(BJ)": 6.98}, "dipole_e_Å": -0.97, "other_bonds_since_the_reactants": "O50–Si71 formed"}]}, "structures": {"about": "Positions in Å of the reacting groups and the atoms that hold them, with the vacuum along +z. The minima and saddles are r²SCAN+rVV10's. The slab is periodic in its plane, so two bonded atoms may be printed a cell apart.", "the path's start": "O68 11.74 6.11 13.33; O70 9.80 6.02 15.08; Si75 13.26 8.62 14.41; Si79 11.38 6.21 14.91; O80 12.08 7.75 15.39; O94 12.24 5.08 15.67; P96 11.51 8.55 17.02; F97 11.05 9.22 18.35; F98 12.96 8.18 17.57; F99 12.12 9.90 16.38; F100 10.13 8.83 16.27; F101 10.99 7.08 17.41", "the saddle": "O68 11.79 6.19 13.47; O70 9.84 5.54 14.90; Si75 13.36 8.65 14.40; Si79 11.36 6.06 15.05; O80 12.34 7.83 15.48; O94 12.41 5.00 15.66; P96 11.37 8.48 16.73; F97 10.34 8.78 17.87; F98 12.47 8.06 17.78; F99 11.93 9.94 16.55; F100 10.20 8.70 15.63; F101 10.84 6.77 16.71", "the path's end": "O68 11.61 5.85 13.28; O70 9.61 5.05 14.83; Si75 13.22 8.74 14.55; Si79 11.19 5.03 14.64; O80 12.60 8.49 16.05; O94 11.79 3.55 14.68; P96 11.26 8.65 16.83; F97 10.61 7.48 17.61; F98 12.01 9.10 18.15; F99 10.52 10.01 16.78; F100 10.36 8.18 15.55; F101 11.89 5.79 15.84"}, "notes_on_the_results": {"doubts": ["By the path's end, O50–Si71 formed too. The equation doesn't show that, and the energies include it."]}, "run_times": ["search for a molecule's low forms with the learned potential OrbMol-v2 (6 atoms): 11 s on 8 vCPUs (Intel Xeon).", "search for the step's paths with the learned potential PET-MAD and D3(BJ) (101 atoms): 5,349 s on 16 vCPUs (AMD EPYC).", "r²SCAN+rVV10 relaxation, with the learned potential PET-MAD choosing the steps, 9 runs (95 to 101 atoms): 54 to 211 s each on 16 vCPUs (AMD EPYC, Intel Xeon).", "r²SCAN+rVV10 single point, with a search for lower electronic states, 12 runs (95 to 101 atoms): 42 to 167 s each on 16 vCPUs (AMD EPYC, AMD EPYC 9755, Intel Xeon, Intel Xeon 6975P-C).", "r²SCAN+rVV10 relaxation of a molecule in the DFT code, with the learned potential PET-MAD choosing the steps (6 atoms): 34 s on 8 vCPUs (Intel Xeon).", "r²SCAN+rVV10 single point of a molecule in the DFT code, with a search for lower electronic states (6 atoms): 23 s on 8 vCPUs (AMD EPYC 9755).", "r²SCAN+rVV10 search for saddles and their ends in the DFT code, with the learned potential PET-MAD choosing the steps, 2 runs (101 atoms): 773 to 850 s each on 16 vCPUs (Intel Xeon).", "search for the lowest product with the learned potential PET-MAD and D3(BJ) (101 atoms): 803 s on 16 vCPUs (AMD EPYC).", "rev-vdW-DF2 single point of a molecule in the DFT code, with a search for lower electronic states (6 atoms): 23 s on 8 vCPUs (AMD EPYC 9755).", "RPBE single point of a molecule in the DFT code, with a search for lower electronic states (6 atoms): 11 s on 8 vCPUs (AMD EPYC 9755).", "HSE06-D3(BJ) single point of a molecule in the DFT code, with a search for lower electronic states (6 atoms): 22 s on 8 vCPUs (Intel Xeon).", "ωB97M-V single point of a molecule in the DFT code, with a search for lower electronic states (6 atoms): 64 s on 8 vCPUs (AMD EPYC 9755).", "rev-vdW-DF2 single point, with a search for lower electronic states (95 atoms): 84 s on 16 vCPUs (Intel Xeon).", "RPBE single point, with a search for lower electronic states (95 atoms): 27 s on 16 vCPUs (Intel Xeon).", "HSE06-D3(BJ) single point, with a search for lower electronic states (95 atoms): 12 s on one H100.", "ωB97M-V single point, with a search for lower electronic states (95 atoms): 22 s on one H100.", "rev-vdW-DF2 single points on 3 structures in the DFT code, with a search for lower electronic states (101 atoms): 145 s on 16 vCPUs (Intel Xeon 6975P-C).", "RPBE single points on 3 structures in the DFT code, with a search for lower electronic states (101 atoms): 94 s on 16 vCPUs (Intel Xeon 6975P-C).", "HSE06-D3(BJ) single points on 3 structures in the DFT code, with a search for lower electronic states (101 atoms): 50 s on one H100.", "ωB97M-V single points on 3 structures in the DFT code, with a search for lower electronic states (101 atoms): 115 s on one H100.", "r²SCAN+rVV10 force constants by finite differences in the DFT code, 4 runs (95 to 101 atoms): 608 to 1,167 s each on 16 vCPUs (AMD EPYC 9755, Intel Xeon, Intel Xeon 6975P-C).", "r²SCAN+rVV10 force constants by finite differences in the DFT code (6 atoms): 281 s on 8 vCPUs (AMD EPYC 9755)."]}